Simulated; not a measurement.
{"formula": "AgZnNiF6", "space_group": "C2/c", "property": "surface energy and band edges", "of": {"face": "(1 0 -2)", "termination": "F, with 2 F at 1.67 Å, F at 1.77 Å, AgZnNi at 1.88 Å and 2 F at 2.09 Å beneath it as cut"}, "method": {"name": "r²SCAN+U (U = 2.4 eV on Ni) on a slab, with HSE06 for the band edges that are marked so", "program": "dft", "known_error": "Magnets with a gap are untested, and on ten faces of other crystals ionisation energies were on average 0.8 eV too low in r²SCAN and 0.4 eV off in HSE06, and up to 1.7 and 1.1 too low. No slab in those tests had a U."}, "notes": ["The slab was started in the crystal's magnetic order, and no other was tried at the face.", "The band edges are the crystal's own, and leave out the face's states in the gap.", "The moments are sizes, for each element's outermost atoms, however deep those lie. Each is within a sphere whose radius is about 0.4 of its atom's shortest bond, so a change in that bond at the face changes the value by that alone.", "The cut isn't flat, but goes round some atoms.", "The cut breaks 9.4 Ag–F (2.13 to 2.50 Å) and 6.3 Ni–F (1.97 to 2.01 Å) bonds per nm², for the two new faces together.", "With a U, the d or f electrons at a face may have several states, and no other was sought.", "The slab is bare and stoichiometric. A learned potential (PET-OMat) chose its cut and starting positions, from which r²SCAN+U relaxed it, with its middle held. A reconstruction may have been missed.", "The remaining notes are on the crystal's structure and ground state.", "r²SCAN+U can choose the wrong magnetic order, or give one to a crystal that really has none."], "caution": "Some of these results are doubtful; see the notes after them.", "values": {"surface_energy_J_per_m2": 0.63, "ionisation_energy_eV": 7.31, "electron_affinity_eV": 6.67, "ionisation_energy_hse06_eV": 8.16, "electron_affinity_hse06_eV": 6.07, "gap_at_face_eV": 0.13, "empty_surface_states_below_conduction_bottom_eV": 0.5, "tensile_surface_stress_averaged_over_directions_N_per_m": 0.5, "outer_atoms_move_out_from_slab_middle_A": {"F": -1.38}, "moment_within_spheres_of_topmost_atoms_μB": {"Ni": 1.62, "Ag": 0.45}, "their_moment_within_spheres_in_the_crystal_μB": {"Ni": 1.69, "Ag": 0.56}}, "structure": {"cell": {"a": 5.152, "b": 9.213, "c": 9.528, "beta": 91.56}, "sites": [["Ag", "4a", 0, 0, 0], ["Zn", "4e", 0, 0.3167, 0.25], ["Ni", "4e", 0, 0.6482, 0.25], ["F", "8f", 0.1596, 0.4864, 0.363], ["F", "8f", 0.1832, 0.1534, 0.3682], ["F", "8f", 0.1872, 0.2013, 0.8585]], "relaxed_in": "r²SCAN+U (U = 2.4 eV on Ni)", "starting_structure": "a calculated one from the Alexandria database", "slab": {"atoms": 180, "thickness_A": 17.7, "surface_cell": {"a": 9.21, "b": 13.84, "gamma": 90.0}}}, "ground_state": {"method": "r²SCAN+U", "program": "dft", "energy_above_hull_meV_per_atom": 32, "magnetic_order": "ferrimagnetic", "kind_of_order_is_decided_in_this_method": false}, "notes_on_the_results": {"notes": ["Relaxing forms new Ni–F bonds of 1.98 Å in place of severed ones.", "It moves F atoms by up to 2.0 Å, so the values are of a face that has rearranged, and may no longer end as it was cut.", "Another cut of this face, which the learned potential puts about as low or lower, wasn't calculated to the end or failed a check.", "The remaining notes are on the crystal's structure and ground state.", "The crystal's relaxation began in space group P-31c with 18 atoms in the primitive cell, and didn't keep that symmetry.", "The magnetic order is undecided, since the lowest states are too close to rank with confidence.", "The gap depends on the order: in r²SCAN+U and on the same k-points, another state, with opposed spins and no net moment, has a gap that is 0.15 eV wider.", "The crystal has moments on Ag, which has no U, and in our tests on such compounds the gap in r²SCAN+U was typically a third of HSE06's."]}, "run_times": {"this_property": ["The learned potential PET-OMat, first guess at the structure, which DFT may not use (36 atoms): 9 s on 4 vCPUs (AMD EPYC).", "The learned potential PET-OMat, screening and relaxations of candidate slabs, 5 runs: from 12 s (at most 96 atoms) to 8.5 min (at most 197 atoms, 11 faces) on 16 vCPUs, summing to 14 min.", "r²SCAN+U relaxation in a fixed cell, 9 runs (spin-polarised, cell with vacuum): from 1.9 min (72 atoms, 15 k-points, 4 steps) to 8.7 min (180 atoms, 12 k-points, 7 steps) on 16 vCPUs, summing to 44 min.", "r²SCAN+U single point, 16 runs (spin-polarised): from 44 s (36 atoms, 108 k-points) to 22 min (180 atoms, 24 k-points, cell with vacuum) on 16 vCPUs, summing to 74 min.", "r²SCAN+U single point with band energies, 4 runs (spin-polarised): from 8 s (18 atoms, 108 k-points, bands at 1 k-point) to 13 min (108 atoms, 18 k-points, bands at 22 k-points, cell with vacuum) on 16 vCPUs, summing to 31 min.", "r²SCAN+U single point with band energies (18 atoms, 32 k-points, bands at 1 k-point, spin-polarised): 27 s on 4 vCPUs (Intel Xeon).", "HSE06 single point with band energies (18 atoms, 32 k-points, bands at 3 k-points, spin-polarised): 60 s on 16 vCPUs (AMD EPYC).", "HSE06 single point, 3 runs (spin-polarised, cell with vacuum): from 12 min to 18 min (both of those: 72 atoms, 8 k-points) on 16 vCPUs, summing to 48 min.", "HSE06 single point (108 atoms, 6 k-points, spin-polarised, cell with vacuum): 25 min on 32 vCPUs (Intel Xeon).", "Together these used 70 vCPU-hours.", "These runs were for 4 cuts of its faces together."]}}